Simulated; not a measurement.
{"formula": "KLaS2", "space_group": "R-3m", "property": "point defect", "of": {"defect": "K vacancy"}, "method": {"name": "HSE06 supercell at one k-point, with the atoms held where r²SCAN+rVV10 left them after a search in PBEsol, and corrected for its size", "program": "VASP 6.6.1, with our DFT code for the band gap and the permittivities, and pydefect 0.10.1 for the correction", "known_error": "This sort of defect wasn't checked systematically, but donors' levels deeper than 0.1 eV were 0.3 eV from measured ones on average, and anion vacancies' 0.5 eV; it binds localised holes less deeply than our study in r²SCAN, by up to 2 eV in the widest gaps."}, "notes": ["Charges from +3 to −1 were calculated, in a supercell of 48 atoms whose images lie 11.5 Å apart. There, at one mean-value k-point, away from Γ, VASP relaxed 16 defect structures with PBEsol, and then, with r²SCAN+rVV10, the best at each charge that the defect held. A relaxation stops, often at its first step in the second functional, once it is predicted to gain under 4 meV more in the first or 8 meV in the second, and that gain is counted. One that runs out of steps may have up to 50 meV left. The size correction (after Kumagai and Oba) uses a static permittivity of 7.2 to 13.9 by axis.", "Only the nearest neighbours are listed, so longer bonds may be left out.", "The remaining notes are on the crystal's structure and ground state.", "The gap in r²SCAN+rVV10 is typically 20 to 30% too narrow, by our tests."], "caution": "Some of these results are doubtful; see the notes after them.", "structure": {"cell": {"a": 4.273, "c": 21.747}, "sites": [["K", "3a", 0, 0, 0], ["La", "3b", 0, 0, 0.5], ["S", "6c", 0, 0, 0.2374]], "relaxed_in": "r²SCAN+rVV10", "starting_structure": "a measured one from the Crystallography Open Database"}, "values": {"host_band_gap_eV": 3.49, "stable_charges": null, "transition_levels": [{"charges": "+3/+1", "above_valence_band_eV": null, "below_conduction_band_eV": null}, {"charges": "+1/-1", "above_valence_band_eV": 0.7, "below_conduction_band_eV": 2.78}]}, "ground_state": {"method": "r²SCAN+rVV10", "program": "our DFT code", "energy_above_hull_meV_per_atom": 0, "magnetic_order": "none"}, "notes_on_the_results": {"notes": ["VASP then ran HSE06 on four of the defect's structures and on the perfect cell, with the atoms held. Those are the states that were stable in r²SCAN or might become so, and the hybrid hasn't tested any other charge. The valence-band top is the perfect cell's highest level, moved by r²SCAN's step from its k-point to the true top, and the gap of 3.5 eV is HSE06's by our DFT code.", "As the Fermi level rises through the gap, the defect's charge seems to go from +3 to +1, then −1. (+3/+1) isn't settled: at a charge of +2, its electron might trap itself in so polar a crystal, and no distortion that would trap it was calculated. Whatever that state's energy, the charges +3 and +1 cross 0.58 eV above the valence-band top and 2.91 eV below the conduction-band bottom. The charge of +1 may not be stable at all, since the state at a charge of +2 may lie lower. (+1/−1) lies 0.70 eV above the valence-band top and 2.78 eV below the conduction-band bottom. It takes more than one electron at once (negative U), and there the charge 0 lies 0.47 eV higher.", "Counting from the valence-band top, the study from r²SCAN+rVV10's energies, in the same gap, has (+3/+1) unsettled at 0.49 eV; (+1/0) at 0.50 eV; (0/−1) at 0.58 eV. That study's energy at a charge of 0 isn't plain r²SCAN's, whose self-interaction tends to spread a carrier. The trapped hole's energy is taken from its orbital, as calculated in the same structure without that carrier.", "At a charge of −1, its 6 nearest S (at first 3.23 Å away) move about 0.1 Å outwards. At a charge of +1, one S atom nearby moves 1.2 Å towards the site, and then has 1 S at 2.10 Å, while one other S atom moves 1.2 Å towards the site. At a charge of +3, one S atom nearby moves 2.5 Å towards the site, and then has 2 S at 2.09 Å.", "With self-interaction taken out, the study in r²SCAN traps a hole 0.58 eV from the valence-band top, at a charge of 0. Methods can differ by half an eV or more on such a carrier, even on one structure.", "Much of the conduction-band bottom lies on La, whose 4f levels r²SCAN+rVV10 misplaces, so the defect's levels are less sure than usual.", "The study in r²SCAN has these doubts, which the hybrid hasn't tested. With the Fermi level at the valence-band top, La on K's site and a distant vacancy of La together cost 2.0 eV less, so there this vacancy may turn into such a pair.", "HSE06 often makes so wide a gap too narrow, by a few tenths of an eV or, in the widest, by over 2 eV, so levels may lie further from one edge or both than is given, and one just inside the true gap may be missed."]}, "run_times": {"this_property": ["Our DFT code, r²SCAN single point, 2 runs (4 atoms): 4 s (108 k-points) and 5 s (392 k-points) on 4 vCPUs (AMD EPYC).", "Our DFT code, r²SCAN single point with band energies, 2 runs (4 atoms, 108 k-points): 5 s (bands at 68 k-points) and 6 s (bands at 8 k-points) on 4 vCPUs (AMD EPYC).", "Our DFT code, HSE06 single point with band energies (4 atoms, 108 k-points, bands at 1 k-point): 20 s on 16 vCPUs (Intel Xeon).", "Our DFT code, r²SCAN single point with band energies (4 atoms, 196 k-points, bands at 4 k-points): 5 s on 4 vCPUs (Intel Xeon).", "Our DFT code, r²SCAN DFPT Γ-point phonons, permittivity and Born charges with their ground state (4 atoms, 108 k-points, further k-points of its own for the field's response): 33 s on 4 vCPUs (Intel Xeon).", "pydefect, finite-size charge corrections, 24 runs: 2 to 4 s each on 4 vCPUs, summing to 63 s.", "Its runs, timed or not, include those on the perfect crystal, and the semilocal search for the defect's structures."]}}